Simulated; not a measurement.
{"formula": "KMnF3", "space_group": "Pnma", "property": "band gap and magnetic moments under pressure", "method": {"name": "r²SCAN+U (U = 1.7 eV on Mn), from cells of slightly less and more volume with the shape and atoms relaxed, at 0 K", "program": "dft", "known_error": "In our tests of r²SCAN on nine mostly stiff crystals without moments, the gap's dE/d ln V was on average 1.0 eV from the measured one and its dE/dP 7 meV per GPa, though a soft crystal's error per GPa can be many times that, and those tests say nothing of a magnet's slopes."}, "notes": ["The remaining notes are on the crystal's structure and ground state.", "In our tests on five chlorides and bromides, the gap in r²SCAN with a U was up to 1.5 eV too narrow. We have tested no fluoride, whose gap may be several eV too narrow.", "r²SCAN+U can choose the wrong magnetic order, or give one to a crystal that really has none."], "caution": "Some of these results are doubtful; see the notes after them.", "structure": {"cell": {"a": 5.906, "b": 8.368, "c": 5.929}, "sites": [["K", "4c", 0.0136, 0.25, 0.4979], ["Mn", "4a", 0, 0, 0], ["F", "4c", 0.4954, 0.25, 0.5436], ["F", "8d", 0.2277, 0.5224, 0.7277]], "relaxed_in": "r²SCAN+U (U = 1.7 eV on Mn)", "starting_structure": "a calculated one from the Materials Project"}, "values": {"gap_slope_with_pressure_meV_per_GPa": 5.7, "gap_slope_with_log_volume_eV": -0.37, "least_direct_gap_slope_with_log_volume_eV": -0.64, "log_moment_slope_with_log_volume": 0.06, "hydrostatic_bulk_modulus_GPa": 65.4}, "measured": ["Measured on KMnF3 (Pm-3m): bulk modulus 64.9 GPa (adiabatic).", "Measured on KMnF3 (perovskite, Pm-3m): bulk modulus 63.22 GPa (single crystal, 298 K, isothermal, ultrasonic pulse).", "Measured on KMnF3 (cubic perovskite, Pm-3m): bulk modulus 64.89 GPa (298 K, adiabatic, from single-crystal elastic constants, ultrasonic pulse)."], "ground_state": {"method": "r²SCAN+U", "program": "dft", "energy_above_hull_meV_per_atom": 0, "band_gap_eV": 4.19, "magnetic_order": "antiferromagnetic"}, "notes_on_the_results": {"notes": ["With 2% less and more volume (steps of 0.02 in ln V), and the shape and atoms relaxed, in the same magnetic order, the pressure changes by +1.37 and −1.24 GPa, which is a bulk modulus of 65.4 GPa. Each 1% of volume changes a by 0.37%, b by 0.30% and c by 0.33%.", "The r²SCAN+U gap changes by +7 meV when squeezed and by −8 meV when stretched, so dE/d ln V is −0.37 eV and dE/dP is 5.7 meV per GPa.", "The least direct gap changes by +13 meV when squeezed and by −12 meV when stretched, so its dE/d ln V is −0.64 eV and its dE/dP is 9.8 meV per GPa.", "The integral of the spin density's size, which is 0.97 μB per atom, changes by −0.11% when squeezed and by +0.11% when stretched, so d ln m/d ln V is 0.06.", "Its elastic constants didn't settle whether the structure is mechanically stable, and these results are for it with its symmetry kept.", "A slope of under 1 eV in the volume is within the method's error, so even its sign is unsure."]}, "run_times": {"this_property": ["r²SCAN+U relaxation in a fixed cell, 8 runs (20 atoms, 150 k-points, spin-polarised): from 23 s (3 steps) to 80 s (5 steps) on 16 vCPUs, summing to 6.7 min.", "r²SCAN+U single point with band energies, 3 runs (20 atoms, 150 k-points, bands at 59 k-points, spin-polarised): 23 to 33 s each on 16 vCPUs (Intel Xeon), summing to 87 s.", "Together these used 2.2 vCPU-hours."]}}